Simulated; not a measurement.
{"formula": "CoMn(PO4)2", "space_group": "P1", "property": "electric field gradients and quadrupole couplings", "method": {"name": "r²SCAN+U (U = 2.3 eV on Co and 1.7 eV on Mn)", "program": "dft", "known_error": "In our tests on 74 crystals, none a known magnet or with a U, 83 quadrupole couplings lay typically 10% from the measured ones, but small ones can be far off, and in four salts with nearly degenerate d orbitals Fe's Mössbauer splittings were mostly 1.6 to 3 times too large."}, "notes": ["The gradients are for atoms at rest. Vzz is the tensor's principal value of largest size. A coupling is the size of eQVzz/h, for the isotope's tabulated quadrupole moment Q (Stone, IAEA, INDC(NDS)-0833, 2021). A site's number counts its element's sites in the structure's order.", "The gradients are those of the magnetic state, whose order, uneven filling of the orbitals or slight distortion can give a site a gradient or an asymmetry that the structure's symmetry forbids. Where it makes a site's atoms differ, the largest is given. An NQR line leaves out the hyperfine field of that order, which would split it.", "The remaining notes are on the crystal's structure and ground state.", "In our tests on oxides, the gap in r²SCAN with a U missed measured ones by 0.5 eV on average, and was about as often too wide as too narrow.", "r²SCAN+U can choose the wrong magnetic order, or give one to a crystal that really has none.", "With a U, an order of the d orbitals can distort a crystal far more than it really does."], "caution": "Some of these results are doubtful; see the notes after them.", "structure": {"cell": {"a": 8.272, "b": 8.354, "c": 8.419, "alpha": 119.37, "beta": 90.67, "gamma": 118.82}, "sites": [["Co", "1a", 0, 0, 0], ["Co", "1a", 0.1397, 0.7131, 0.8568], ["Co", "1a", 0.6463, 0.7164, 0.362], ["Mn", "1a", 0.2854, 0.4302, 0.7184], ["Mn", "1a", 0.5013, 0.9977, 0.4996], ["Mn", "1a", 0.781, 0.4257, 0.2148], ["P", "1a", 0.1062, 0.9318, 0.6121], ["P", "1a", 0.1877, 0.5095, 0.1108], ["P", "1a", 0.3913, 0.2144, 0.3206], ["P", "1a", 0.5953, 0.9136, 0.8108], ["P", "1a", 0.6835, 0.4969, 0.8945], ["P", "1a", 0.8941, 0.2141, 0.4017], ["O", "1a", 0.0258, 0.5366, 0.1668], ["O", "1a", 0.0565, 0.3908, 0.6029], ["O", "1a", 0.0969, 0.891, 0.7723], ["O", "1a", 0.1561, 0.1641, 0.6911], ["O", "1a", 0.1593, 0.2954, 0.0569], ["O", "1a", 0.2079, 0.5454, 0.9438], ["O", "1a", 0.2294, 0.0321, 0.124], ["O", "1a", 0.262, 0.8985, 0.535], ["O", "1a", 0.3229, 0.3284, 0.4808], ["O", "1a", 0.3905, 0.6959, 0.2748], ["O", "1a", 0.393, 0.7248, 0.7846], ["O", "1a", 0.4638, 0.0952, 0.3583], ["O", "1a", 0.5272, 0.5343, 0.8586], ["O", "1a", 0.5547, 0.4017, 0.3101], ["O", "1a", 0.5804, 0.8838, 0.6117], ["O", "1a", 0.6207, 0.1226, 0.9683], ["O", "1a", 0.6388, 0.2713, 0.7343], ["O", "1a", 0.6904, 0.5248, 0.0914], ["O", "1a", 0.7279, 0.0357, 0.4237], ["O", "1a", 0.7596, 0.887, 0.8424], ["O", "1a", 0.8383, 0.3477, 0.3714], ["O", "1a", 0.8829, 0.6721, 0.9109], ["O", "1a", 0.9074, 0.7692, 0.4546], ["O", "1a", 0.9497, 0.0843, 0.2428]], "relaxed_in": "r²SCAN+U (U = 2.3 eV on Co and 1.7 eV on Mn)", "starting_structure": "a calculated one from the Materials Project"}, "values": {"sites": {"Co1": {"Vzz_1e21_V_per_m2": 18.0, "asymmetry": 0.78, "Vzz_axis": "at 21° to its shortest bond (to O)", "isotope": "59Co", "quadrupole_coupling_size_MHz": 183, "highest_NQR_line_MHz": 36.6}, "Co2": {"Vzz_1e21_V_per_m2": -7.58, "asymmetry": 0.86, "Vzz_axis": "at 56° to its shortest bond (to O)", "isotope": "59Co", "quadrupole_coupling_size_MHz": 77.0, "highest_NQR_line_MHz": 15.2}, "Co3": {"Vzz_1e21_V_per_m2": -8.27, "asymmetry": 0.2, "Vzz_axis": "at 75° to its shortest bond (to O)", "isotope": "59Co", "quadrupole_coupling_size_MHz": 84.0, "highest_NQR_line_MHz": 17.9}, "Mn1": {"Vzz_1e21_V_per_m2": -1.59, "asymmetry": 0.9, "isotope": "55Mn", "quadrupole_coupling_size_MHz": 12.7, "highest_NQR_line_MHz": 3.41}, "Mn2": {"Vzz_1e21_V_per_m2": 2.02, "asymmetry": 0.42, "isotope": "55Mn", "quadrupole_coupling_size_MHz": 16.1, "highest_NQR_line_MHz": 4.67}, "Mn3": {"Vzz_1e21_V_per_m2": -8.15, "asymmetry": 0.82, "isotope": "55Mn", "quadrupole_coupling_size_MHz": 65.1, "highest_NQR_line_MHz": 17.7}, "P1": {"Vzz_1e21_V_per_m2": 2.02, "asymmetry": 0.5}, "P2": {"Vzz_1e21_V_per_m2": 2.29, "asymmetry": 0.76}, "P3": {"Vzz_1e21_V_per_m2": 1.67, "asymmetry": 0.41}, "P4": {"Vzz_1e21_V_per_m2": -2.61, "asymmetry": 0.74}, "P5": {"Vzz_1e21_V_per_m2": 1.51, "asymmetry": 0.93}, "P6": {"Vzz_1e21_V_per_m2": 1.96, "asymmetry": 0.89}, "O1": {"Vzz_1e21_V_per_m2": 10.6, "asymmetry": 0.19, "isotope": "17O", "quadrupole_coupling_size_MHz": 6.56, "highest_NQR_line_MHz": 1.95}, "O2": {"Vzz_1e21_V_per_m2": -10.7, "asymmetry": 0.92, "isotope": "17O", "quadrupole_coupling_size_MHz": 6.61, "highest_NQR_line_MHz": 1.77}, "O3": {"Vzz_1e21_V_per_m2": 9.47, "asymmetry": 0.76, "isotope": "17O", "quadrupole_coupling_size_MHz": 5.86, "highest_NQR_line_MHz": 1.61}, "O4": {"Vzz_1e21_V_per_m2": 12.4, "asymmetry": 0.24, "isotope": "17O", "quadrupole_coupling_size_MHz": 7.69, "highest_NQR_line_MHz": 2.28}, "O5": {"Vzz_1e21_V_per_m2": 10.3, "asymmetry": 0.22, "isotope": "17O", "quadrupole_coupling_size_MHz": 6.38, "highest_NQR_line_MHz": 1.89}, "O6": {"Vzz_1e21_V_per_m2": -10.7, "asymmetry": 0.88, "isotope": "17O", "quadrupole_coupling_size_MHz": 6.6, "highest_NQR_line_MHz": 1.78}, "O7": {"Vzz_1e21_V_per_m2": 9.69, "asymmetry": 0.77, "isotope": "17O", "quadrupole_coupling_size_MHz": 6.0, "highest_NQR_line_MHz": 1.65}, "O8": {"Vzz_1e21_V_per_m2": 12.4, "asymmetry": 0.24, "isotope": "17O", "quadrupole_coupling_size_MHz": 7.7, "highest_NQR_line_MHz": 2.28}, "O9": {"Vzz_1e21_V_per_m2": 12.6, "asymmetry": 0.19, "isotope": "17O", "quadrupole_coupling_size_MHz": 7.8, "highest_NQR_line_MHz": 2.32}, "O10": {"Vzz_1e21_V_per_m2": -10.6, "asymmetry": 0.9, "isotope": "17O", "quadrupole_coupling_size_MHz": 6.56, "highest_NQR_line_MHz": 1.76}, "O11": {"Vzz_1e21_V_per_m2": -10.5, "asymmetry": 0.9, "isotope": "17O", "quadrupole_coupling_size_MHz": 6.48, "highest_NQR_line_MHz": 1.74}, "O12": {"Vzz_1e21_V_per_m2": 12.3, "asymmetry": 0.28, "isotope": "17O", "quadrupole_coupling_size_MHz": 7.61, "highest_NQR_line_MHz": 2.25}, "O13": {"Vzz_1e21_V_per_m2": 12.2, "asymmetry": 0.26, "isotope": "17O", "quadrupole_coupling_size_MHz": 7.54, "highest_NQR_line_MHz": 2.23}, "O14": {"Vzz_1e21_V_per_m2": 9.83, "asymmetry": 0.89, "isotope": "17O", "quadrupole_coupling_size_MHz": 6.08, "highest_NQR_line_MHz": 1.64}, "O15": {"Vzz_1e21_V_per_m2": -10.4, "asymmetry": 0.92, "isotope": "17O", "quadrupole_coupling_size_MHz": 6.46, "highest_NQR_line_MHz": 1.73}, "O16": {"Vzz_1e21_V_per_m2": 9.28, "asymmetry": 0.18, "isotope": "17O", "quadrupole_coupling_size_MHz": 5.74, "highest_NQR_line_MHz": 1.71}, "O17": {"Vzz_1e21_V_per_m2": 12.8, "asymmetry": 0.21, "isotope": "17O", "quadrupole_coupling_size_MHz": 7.91, "highest_NQR_line_MHz": 2.35}, "O18": {"Vzz_1e21_V_per_m2": 10.1, "asymmetry": 0.98, "isotope": "17O", "quadrupole_coupling_size_MHz": 6.25, "highest_NQR_line_MHz": 1.66}, "O19": {"Vzz_1e21_V_per_m2": -10.6, "asymmetry": 0.95, "isotope": "17O", "quadrupole_coupling_size_MHz": 6.55, "highest_NQR_line_MHz": 1.75}, "O20": {"Vzz_1e21_V_per_m2": 10.2, "asymmetry": 0.06, "isotope": "17O", "quadrupole_coupling_size_MHz": 6.34, "highest_NQR_line_MHz": 1.9}, "O21": {"Vzz_1e21_V_per_m2": 11.3, "asymmetry": 0.21, "isotope": "17O", "quadrupole_coupling_size_MHz": 6.97, "highest_NQR_line_MHz": 2.07}, "O22": {"Vzz_1e21_V_per_m2": 9.7, "asymmetry": 0.73, "isotope": "17O", "quadrupole_coupling_size_MHz": 6.01, "highest_NQR_line_MHz": 1.66}, "O23": {"Vzz_1e21_V_per_m2": 9.94, "asymmetry": 0.47, "isotope": "17O", "quadrupole_coupling_size_MHz": 6.15, "highest_NQR_line_MHz": 1.77}, "O24": {"Vzz_1e21_V_per_m2": 10.1, "asymmetry": 0.03, "isotope": "17O", "quadrupole_coupling_size_MHz": 6.27, "highest_NQR_line_MHz": 1.88}}}, "ground_state": {"method": "r²SCAN+U", "program": "dft", "energy_above_hull_meV_per_atom": 34, "magnetic_order": "ferrimagnetic", "kind_of_order_is_decided_in_this_method": false}, "notes_on_the_results": {"notes": ["By Löwdin's projections, Co1's d orbitals hold 6.79 electrons, and dxy + dx²−y² − (dxz + dyz)/2 − dz² is +0.68, with z along the axis of Vzz; Co2's d orbitals hold 7.17 electrons, and dxy + dx²−y² − (dxz + dyz)/2 − dz² is −0.23, with z along the axis of Vzz; Co3's d orbitals hold 7.18 electrons, and dxy + dx²−y² − (dxz + dyz)/2 − dz² is −0.28, with z along the axis of Vzz. These counts move charge from anions to cations, so they compare only between sites with like neighbours, and to about 0.03 electron. A positive imbalance makes Vzz more positive, but uneven p orbitals, which aren't counted, often outweigh it.", "Where the asymmetry is near 1, Vzz's sign and axis say little.", "The remaining notes are on the crystal's structure and ground state.", "The crystal's relaxation began in space group R3 with 36 atoms in the primitive cell, and didn't keep that symmetry.", "The magnetic order is undecided, since the lowest states are too close to rank with confidence.", "The electrons with a U may settle in several states, and this is the lowest that a search found in this cell."]}, "run_times": {"this_property": ["r²SCAN+U single point with electric field gradients (36 atoms, 120 k-points, spin-polarised): 4.7 min on 16 vCPUs (Intel Xeon).", "r²SCAN+U single point (36 atoms, 120 k-points, spin-polarised): 4.1 min on 16 vCPUs (AMD EPYC).", "Together these used 2.3 vCPU-hours."]}}